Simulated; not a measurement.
{"formula": "Ag2Cr3TaS8", "space_group": "P222_1", "property": "magnetic ground state among collinear orders", "method": {"name": "r²SCAN", "program": "dft", "known_error": "On metals of V to Ni other than oxides and halides in our tests, it told rightly whether a magnet has a net moment or is an antiferromagnet in 82 of 96, made strong magnets' net moments 14% too large on average, and gave moments to 13 of 22 that have no magnetic order. Its competing phases and elements may have used any of our builds. Put on one zero, their energies agreed within 0.13 meV per atom in nine of ten, but about one magnetic run in fifty ended in another state."}, "notes": ["The moments are spins alone, and a site's is that within a sphere whose radius is about 0.4 of its atom's shortest bond.", "A label such as Cr1 counts that element's sites, in the structure's order.", "The values with spin–orbit coupling rest on a further run, with no atom moved and the spins started along c. All the others leave it out.", "The polarisation is averaged over about 0.1 eV.", "Moments that are too large can reverse the polarisation's sign, as they do in iron.", "In our tests r²SCAN made most magnetic metals' net moments too large, a few by over half. A weak moment can be several times too large, and even a large one may not be real.", "Without a U, r²SCAN can turn an insulating sulfide or selenide with moments into a metal, as r²SCAN did GaV₄S₈ in our tests, though most such metals had no gap in HSE06 either."], "caution": "Some of these results are doubtful; see the notes after them.", "structure": {"cell": {"a": 7.315, "b": 10.181, "c": 7.256}, "sites": [["Ag", "2c", 0, 0.1153, 0.25], ["Ag", "2d", 0.5, 0.3579, 0.25], ["Cr", "2a", 0.5017, 0, 0], ["Cr", "4e", 0.2549, 0.2463, 0.7528], ["Ta", "2b", 0.0328, 0.5, 0], ["S", "4e", 0.0043, 0.2634, 0.5249], ["S", "4e", 0.2314, 0.4931, 0.7422], ["S", "4e", 0.2812, 0.0142, 0.7518], ["S", "4e", 0.4978, 0.2354, 0.5347]], "relaxed_in": "r²SCAN", "starting_structure": "a calculated one from the Materials Project"}, "values": {"magnetic_order": "ferromagnetic", "kind_of_order_is_decided_in_this_method": false, "net_moment_μB_per_formula_unit": 8.92, "magnetisation_T": 0.38, "site_moments_μB": {"Cr1": 2.8, "Cr2": 2.78, "Ta": 0.06, "S1": -0.04, "S3": -0.11, "S4": -0.1}, "spin_polarisation_at_fermi_level_percent": 57, "with_spin_orbit": {"sizes_of_spin_moments_μB": {"Cr": 2.78}, "net_spin_moment_μB_per_formula_unit": 8.95}, "without_it_on_the_same_k_points": {"sizes_of_spin_moments_μB": {"Cr": 2.79}, "net_spin_moment_μB_per_formula_unit": 8.96}, "list_of_orders": [{"order": "spins opposed in none of the Cr1–Cr2 pairs at 3.58 Å, none of the Cr2–Cr2 pairs at 3.73 Å and all at 6.29 Å", "energy_meV_per_magnetic_atom": -0.4}, {"order": "parallel spins", "energy_meV_per_magnetic_atom": 0}, {"order": "spins opposed in none of the Cr1–Cr2 pairs at 3.58 Å, all of the Cr2–Cr2 pairs at 3.73 Å and all at 6.29 Å", "energy_meV_per_magnetic_atom": 3.9}, {"order": "spins opposed in all of the Cr1–Cr2 pairs at 3.58 Å, none of the Cr2–Cr2 pairs at 3.73 Å and all at 6.29 Å", "energy_meV_per_magnetic_atom": 47}]}, "ground_state": {"method": "r²SCAN", "program": "dft", "energy_above_hull_meV_per_atom": 14}, "notes_on_the_results": {"notes": ["By their coarse meshes of k-points, the list's energies can be several meV off.", "The crystal lies 14 meV per atom above another structure of this formula, one from the Materials Project in space group Pmna.", "The magnetic order is undecided, since the lowest states are too close to rank with confidence. One of them has opposed spins and no net moment, and the values are for another.", "No state is clearly lower than this one, of those found from 28 collinear starts. The list's distances and energies, per Cr, are from rougher runs with fewer k-points, on the structure relaxed from parallel spins. With the full k-points, and relaxed only where that promised a gain, the best other state lies 0.4 meV per Cr lower. That is so slight that parallel spins are shown by convention. The list leaves out further states, from +5.2 up."]}}